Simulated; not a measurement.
{"formula": "La6Pd6P17", "space_group": "I-43m", "property": "relaxed structure and formation energy", "method": {"name": "r²SCAN", "program": "dft", "known_error": "On compounds other than oxides and halides in our tests, it missed measured formation enthalpies by 0.06 eV per atom and volumes by 1.6% on average. Its competing phases and elements may have used one too. Put on one zero, their energies agreed within 0.13 meV per atom in nine of ten, but about one magnetic run in fifty ended in another state."}, "notes": ["A learned potential took the relaxation's first steps, and DFT finished it. No distortion of lower symmetry was looked for, except any that an order of spins or orbitals brings, so the crystal may be unstable against one.", "The hull is built from a list of measured and predicted phases of these elements, in the same method. Most of those were relaxed by a learned potential and then loosely by DFT, which in a few left the potential's cell as it was.", "In our tests the cohesive energies of 22 transition metals missed by 0.4 eV per atom on average, and a compound carries its elements' errors in proportion.", "The states at the Fermi level are averaged over about 0.1 eV.", "A label such as P1 counts that element's sites, in the structure's order.", "The formation energy is relative to double hcp La, fcc Pd (ferromagnetic in r²SCAN, unlike the real metal; the moments lower that metal by about 10 meV per Pd atom) and black P (measured enthalpies usually start from red P or else from white P, which lies higher).", "Our list of phases has no other structure of this formula, so none was compared."], "values": {"formation_energy_eV_per_atom": -1.046, "energy_above_hull_meV_per_atom": 3, "cohesive_energy_eV_per_atom": 4.69, "band_gap_eV": 0.0, "states_at_fermi_level_per_eV_per_atom": 0.22, "unenhanced_sommerfeld_coefficient_mJ_per_K2_per_mol_of_atoms": 0.52, "density_g_per_cm3": 5.77, "volume_Å3_per_atom": 19.82, "magnetic_order": "none", "dimensions_of_bonding": 3, "is_polar": false, "nearest_neighbours_Å": {"P–P": 2.21, "Pd–P": 2.35, "La–P": 2.99}, "neighbours": {"La": "9 P at 2.99 to 3.44 Å and 4 Pd at 3.45 Å", "Pd": "4 P at 2.35 Å and 4 La at 3.45 Å", "P1": "6 La at 2.99 Å", "P2": "3 P at 2.21 Å and 3 La at 3.32 Å", "P3": "1 P at 2.21 Å, 2 Pd at 2.35 Å and 2 La at 3.14 Å"}, "shortest_distances_of_other_pairs_Å": {"Pd–Pd": 3.7}, "lowest_mixture_of_other_formulas": [{"formula": "PdP2", "space_group": "C2/c", "share_of_atoms": 0.562, "formation_energy_eV_per_atom": -0.497, "structure_is_from": "the Materials Project"}, {"formula": "LaP", "space_group": "Fm-3m", "share_of_atoms": 0.394, "formation_energy_eV_per_atom": -1.823, "structure_is_from": "the Materials Project"}, {"formula": "La2Pd4P3", "space_group": "I-4m2", "share_of_atoms": 0.044, "formation_energy_eV_per_atom": -1.188, "structure_is_by_analogy": true}], "energy_above_that_mixture_meV_per_atom": 3}, "measured": ["Measured at an unlisted temperature: a = 10.411 Å (Jeitschko and Hofmann, Journal of the Less-Common Metals 95, 317, 1983; COD 1541774). The relaxed volume is 1.9% larger. In the measured cell, the relaxed fractional coordinates put every atom within 0.12 Å of its measured place. One P atom's 3 nearest P in the measured crystal lie at a mean of 2.27 Å, and in the relaxed one the same atoms lie at a mean of 2.21 Å. Either the calculation or the measurement may be at fault, since published coordinates are often much less sure than the cell.", "Measured: volume 19.46 Å³/atom (diffraction)."], "structure": {"cell": {"a": 10.475}, "sites": [["La", "12e", 0.2858, 0, 0], ["Pd", "12d", 0.25, 0.5, 0], ["P", "2a", 0, 0, 0], ["P", "8c", 0.2187, 0.2187, 0.2187], ["P", "24g", 0.2088, 0.2088, 0.429]], "relaxed_in": "r²SCAN", "before_relaxation": {"source": "a measured one from the Crystallography Open Database", "space_group": "I-43m", "cell": {"a": 10.411}, "sites": [["La", "12e", 0.29, 0, 0], ["Pd", "12d", 0.25, 0.5, 0], ["P", "2a", 0, 0, 0], ["P", "8c", 0.2148, 0.2148, 0.2148], ["P", "24g", 0.2015, 0.2015, 0.4323]]}}, "notes_on_the_results": {"notes": ["Through its 9 P, La shares faces with 4 La, edges with 4 Pd, and corners with 9 La and 4 Pd. Through its 4 P, Pd shares edges with 4 La, and corners with 4 La and 4 Pd (Pd–P–Pd 104°).", "The relaxed crystal is itself among the listed phases, one from the Materials Project, and the Materials Project or the COD lists a sample in its space group.", "No lower state came from starting with parallel spins."]}, "run_times": {"relaxation_and_ground_state": ["r²SCAN single point, 2 runs (29 atoms): 16 s (4×4×4 k-mesh, light settings) and 47 s (3×3×3 k-mesh, spin-polarised) on 4 vCPUs (AMD EPYC).", "r²SCAN single point, 3 runs (29 atoms): from 13 s (4×4×4 k-mesh, spin-polarised, light settings) to 18 s (6×6×6 k-mesh) on 16 vCPUs (AMD EPYC), summing to 44 s.", "r²SCAN relaxation (29 atoms, 4×4×4 k-mesh, 5 steps): 20 s on 16 vCPUs (AMD EPYC).", "r²SCAN single point with band energies (29 atoms, 5×5×5 k-mesh, bands at 29 k-points): 32 s on 16 vCPUs (AMD EPYC).", "Together these used 30 vCPU-minutes."]}}